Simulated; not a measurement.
{"material": "amorphous SiO₂/largely crystalline HfO₂ with an oxide layer of 50% Nb and 50% Tb", "family": "dipole layers between amorphous silica and largely crystalline hafnia", "design": {"dopant": "Nb", "codopant": "Tb", "share": 50}, "added_cations_1e14_per_cm2": {"Nb": 3.63, "Tb": 3.63}, "method": "Learned potentials made this structure. NEP89 quenched the two films, and PET-MAD relaxed them, and then, with every mass set to 25 u, melted the middle of the stack at 5000 K, held it at 3200 K for 4.5 ps, cooled it to 1400 K in 9 ps and then to 100 K, and relaxed it. r²SCAN in our DFT code at 500 eV (PAW, Γ point, dipole correction) then relaxed it for up to 12 steps, towards 0.12 eV/Å. Atoms tagged 0 stayed where the potentials put them, and those tagged 2 moved as one body. The undoped stacks' and crystalline oxides' values were calculated beforehand in our DFT code, with the same PAW files. A threshold shift is the vacuum step of a blank, which is the same stack with a layer of HfO₂, less this stack's. The learned potential is poor for open 4f shells, so it melted Y in place of Tb, and only the DFT relaxation tells the two apart. There Tb is trivalent, with its 4f electrons held in the core, so their levels are left out of the gap.", "check_against_measurements": "This method missed its check: for six elements, differences between mean shifts were 0.32 V off, where 0.25 was allowed and predicting no change gives 0.44. That supports a large change's direction, and not its size. The other quantities are unchecked. No measured shift was compared for Nb. No measured shift was compared for Tb.", "limits": "There is no silicon channel, gate metal or fixed charge, and the layer was put at the interface by hand. The potentials have no explicit long-range electrostatics. PET-MAD's energies favour large dipoles more than r²SCAN's do, so it probably exaggerates differences between layers. The slab's free faces can set its gap. The melt's height is fixed by an assumed volume for each oxide, which the added thickness mostly repeats.", "note": "This is one small glass. Its step scatters from glass to glass by 0.6 to 1.2 V, depending on the layer, so only the mean of many is a prediction. A state's shares are as our DFT code divides it among the atoms, and another division would give other shares.", "caution": "Some of these results are doubtful; see the notes after them.", "zero_of_the_shifts": "The blank only adds HfO₂ to HfO₂, which should shift nothing, yet its vacuum step lies 0.26 ± 0.05 V from that of the stack with no layer, for an unknown cause. So the zero of these shifts is unsure by about that much, and those from the blank were mostly more negative than the measured ones. This layer's mean shift is negative from the blank and positive from the stack with no layer, so the calculation doesn't show which way it moves a threshold.", "threshold_shift_of_all_cells_V": {"mean": -0.138, "standard_error": 0.072, "cells": 128, "mean_from_the_stack_with_no_layer": 0.127}, "r2SCAN": {"vacuum_step_hafnia_less_silica_eV": -0.63, "slab_gap_eV": 3.466, "highest_filled_state_shares": {"Si": 0.0, "O": 0.95, "Hf": 0.05, "Tb": 0.0, "Nb": 0.0}, "lowest_empty_state_shares": {"Si": 0.0, "O": 0.32, "Hf": 0.05, "Tb": 0.01, "Nb": 0.62}, "threshold_shift_V": -0.531, "largest_force_left_eV_per_angstrom": 0.077, "dopants": {"Nb": {"effective_coordination_number": 4.86, "oxygen_bond_angstrom": 1.924, "share_of_its_oxygens_on_Si": 0.28, "share_of_its_oxygens_on_Hf": 0.39}, "Tb": {"effective_coordination_number": 4.92, "oxygen_bond_angstrom": 2.251, "share_of_its_oxygens_on_Si": 0.61, "share_of_its_oxygens_on_Hf": 0.17}}, "Si_O_Si_bridges": 39, "oxygens_on_one_Si": 17, "O_O_bonds": 0}, "structure_from_the_learned_potentials": {"cell_angstrom": [10.5, 10.5, 30.0], "elements": "Si Si O O Si O Si O Si Si O O O O O O Si O O Si O O Si O O O O O Si O O O O Si O O Si Si O O Si O Si Si O O Si Si O O O O O O Si O O O O O O O Si O O Si O Si Si O O Si O O O O O O Hf O Hf O O O Hf O O O O O O O Hf O O Hf O O O Hf O Hf Hf Hf Hf O Hf O Hf Hf O Hf O O O O O Hf O O Hf Hf O O Hf Hf O O O O O O O O O Hf Hf O O O Hf O Hf Hf O Tb Tb Tb O Nb Tb O Nb O Nb O Nb O O O O O O O O O O O", "tags": "010100001110000111011110010011111110011000011100010101100011100111101110222111122111211111221222111121221221211221212112212121111211122211211112111111111111111111111111", "positions_angstrom": [[4.026, 0.804, 6.221], [9.138, 4.202, 10.605], [7.85, 9.579, 5.374], [7.634, 7.216, 9.76], [6.425, 9.243, 6.132], [7.815, 1.216, 8.588], [9.622, 6.257, 6.05], [5.628, 2.714, 8.868], [4.223, 7.934, 10.643], [2.997, 2.384, 10.937], [1.618, 6.124, 11.965], [0.784, 2.546, 5.53], [5.471, 4.987, 5.581], [0.204, 5.222, 5.349], [9.85, 6.064, 7.668], [5.051, 7.597, 9.276], [7.089, 2.356, 9.501], [1.206, 10.052, 9.513], [6.724, 6.075, 7.642], [6.293, 6.546, 9.117], [10.487, 4.33, 9.768], [3.741, 3.749, 10.411], [0.964, 6.945, 15.035], [9.876, 7.841, 5.703], [8.093, 5.905, 5.54], [4.752, 9.362, 11.178], [2.8, 4.302, 5.469], [1.184, 4.244, 7.542], [8.697, 7.208, 10.992], [7.021, 1.937, 11.072], [1.511, 6.296, 9.202], [2.443, 1.813, 9.515], [9.285, 3.16, 11.856], [4.744, 4.049, 9.184], [5.741, 5.18, 9.777], [3.598, 0.368, 7.754], [8.024, 10.09, 8.498], [1.443, 6.997, 10.656], [4.418, 6.694, 11.667], [4.524, 2.376, 6.064], [1.084, 0.961, 5.833], [5.212, 10.276, 5.748], [9.383, 9.387, 5.944], [10.447, 9.624, 10.46], [1.82, 2.656, 11.95], [4.086, 1.345, 11.595], [1.238, 4.073, 5.93], [2.177, 0.593, 8.543], [4.113, 4.438, 7.722], [4.686, 6.992, 14.387], [6.049, 7.687, 5.734], [2.608, 8.109, 10.516], [2.629, 0.649, 5.352], [8.852, 9.793, 9.938], [7.978, 2.243, 12.372], [6.734, 9.429, 7.734], [9.28, 9.691, 7.55], [1.032, 0.646, 7.42], [8.034, 3.687, 9.543], [8.194, 1.31, 15.74], [3.028, 9.976, 13.234], [10.432, 10.447, 5.251], [4.257, 4.004, 6.164], [0.527, 1.718, 14.627], [8.921, 5.641, 11.3], [4.302, 10.427, 12.349], [0.179, 9.967, 11.981], [0.467, 5.274, 8.562], [4.94, 1.329, 16.957], [10.355, 7.801, 10.54], [2.212, 7.517, 14.19], [6.55, 6.152, 6.047], [5.413, 9.9, 23.937], [7.878, 8.48, 22.594], [2.863, 10.023, 24.05], [1.146, 3.129, 20.239], [10.157, 10.331, 16.256], [1.034, 8.558, 18.357], [2.253, 3.179, 18.444], [10.386, 10.051, 24.093], [9.714, 1.477, 23.74], [2.268, 9.83, 15.917], [0.103, 8.323, 22.04], [4.793, 10.252, 16.767], [9.481, 4.814, 23.607], [1.169, 6.7, 20.299], [7.665, 8.983, 15.54], [6.315, 7.857, 18.657], [0.997, 3.266, 16.722], [0.185, 4.9, 22.025], [2.974, 6.681, 23.978], [7.902, 4.629, 22.423], [5.069, 1.406, 20.064], [0.478, 3.14, 23.887], [8.347, 6.506, 24.068], [6.634, 10.085, 22.367], [8.479, 0.886, 12.99], [8.955, 6.668, 16.657], [5.313, 5.192, 21.918], [10.279, 5.001, 16.677], [5.442, 1.424, 22.131], [4.868, 8.552, 19.694], [4.117, 8.363, 23.488], [1.807, 3.136, 22.361], [10.256, 8.64, 19.925], [2.63, 8.39, 22.074], [1.519, 10.086, 22.444], [8.208, 8.015, 12.235], [4.169, 1.177, 23.741], [10.219, 1.366, 19.887], [8.944, 4.775, 18.319], [9.54, 8.156, 23.645], [0.287, 6.566, 23.949], [3.946, 6.685, 19.993], [2.708, 4.928, 22.133], [1.162, 10.149, 20.433], [5.695, 1.867, 24.749], [4.779, 4.77, 19.948], [9.14, 10.276, 20.23], [8.565, 3.086, 24.449], [6.843, 6.455, 22.55], [10.168, 4.85, 20.04], [7.953, 0.996, 23.019], [3.707, 2.963, 20.027], [4.237, 5.064, 23.642], [2.33, 6.697, 18.578], [8.991, 6.69, 20.163], [5.383, 8.212, 21.798], [3.523, 8.242, 18.022], [3.394, 3.141, 23.811], [8.857, 8.585, 18.287], [9.059, 3.133, 20.286], [1.366, 6.545, 16.565], [5.466, 6.893, 23.924], [2.647, 1.272, 22.219], [1.601, 6.59, 22.38], [7.527, 3.256, 18.777], [5.981, 1.71, 18.201], [5.926, 4.419, 24.429], [6.26, 3.074, 20.322], [2.437, 10.061, 17.88], [3.428, 4.857, 18.312], [7.859, 6.669, 18.477], [6.755, 2.934, 23.509], [0.136, 1.407, 22.046], [0.987, 10.156, 14.027], [0.92, 3.629, 13.539], [7.524, 9.596, 13.439], [2.988, 4.588, 13.831], [7.228, 2.801, 15.379], [4.113, 9.046, 15.104], [6.523, 5.207, 19.088], [9.192, 8.688, 16.431], [5.475, 10.242, 13.478], [3.433, 6.24, 13.273], [0.262, 5.537, 14.627], [10.151, 1.786, 16.422], [6.979, 3.876, 16.84], [3.452, 1.798, 17.476], [1.005, 1.186, 18.208], [7.234, 3.19, 13.478], [5.46, 2.051, 15.602], [3.812, 10.374, 19.459], [9.29, 3.513, 15.655], [9.077, 1.942, 18.102], [10.407, 8.181, 14.894], [6.178, 10.189, 20.427], [0.916, 4.99, 18.465]]}, "structure_after_r2SCAN": {"cell_angstrom": [10.5, 10.5, 30.0], "elements": "Si Si O O Si O Si O Si Si O O O O O O Si O O Si O O Si O O O O O Si O O O O Si O O Si Si O O Si O Si Si O O Si Si O O O O O O Si O O O O O O O Si O O Si O Si Si O O Si O O O O O O Hf O Hf O O O Hf O O O O O O O Hf O O Hf O O O Hf O Hf Hf Hf Hf O Hf O Hf Hf O Hf O O O O O Hf O O Hf Hf O O Hf Hf O O O O O O O O O Hf Hf O O O Hf O Hf Hf O Tb Tb Tb O Nb Tb O Nb O Nb O Nb O O O O O O O O O O O", "tags": "010100001110000111011110010011111110011000011100010101100011100111101110222111122111211111221222111121221221211221212112212121111211122211211112111111111111111111111111", "positions_angstrom": [[4.026, 0.804, 6.221], [9.132, 4.203, 10.588], [7.85, 9.579, 5.374], [7.732, 7.115, 9.738], [6.425, 9.243, 6.132], [7.815, 1.216, 8.588], [9.622, 6.257, 6.05], [5.628, 2.714, 8.868], [4.288, 8.019, 10.751], [2.885, 2.506, 10.913], [1.599, 6.12, 11.968], [0.784, 2.546, 5.53], [5.471, 4.987, 5.581], [0.204, 5.222, 5.349], [9.85, 6.064, 7.668], [5.165, 7.654, 9.423], [7.081, 2.336, 9.513], [1.246, 9.947, 9.427], [6.724, 6.075, 7.642], [6.333, 6.535, 9.144], [10.468, 4.299, 9.729], [3.623, 3.832, 10.308], [0.638, 7.572, 14.766], [9.876, 7.841, 5.703], [8.093, 5.905, 5.54], [4.716, 9.509, 11.246], [2.8, 4.302, 5.469], [1.184, 4.244, 7.542], [8.741, 7.196, 11.013], [7.082, 1.795, 11.054], [1.495, 6.304, 9.214], [2.299, 1.815, 9.546], [9.292, 3.148, 11.801], [4.737, 4.054, 9.175], [5.71, 5.193, 9.791], [3.598, 0.368, 7.754], [8.024, 10.09, 8.498], [1.472, 7.009, 10.664], [4.506, 6.904, 11.906], [4.524, 2.376, 6.064], [1.084, 0.961, 5.833], [5.212, 10.276, 5.748], [9.383, 9.387, 5.944], [10.448, 9.632, 10.368], [1.8, 2.835, 12.02], [4.057, 1.519, 11.478], [1.238, 4.073, 5.93], [2.177, 0.593, 8.543], [4.113, 4.438, 7.722], [4.483, 7.442, 14.665], [6.049, 7.687, 5.734], [2.673, 8.08, 10.542], [2.629, 0.649, 5.352], [8.816, 9.732, 9.911], [7.976, 2.307, 12.362], [6.734, 9.429, 7.734], [9.28, 9.691, 7.55], [1.032, 0.646, 7.42], [7.978, 3.704, 9.575], [7.749, 1.945, 15.639], [2.783, 10.332, 13.122], [10.432, 10.447, 5.251], [4.257, 4.004, 6.164], [0.132, 2.429, 14.445], [9.027, 5.637, 11.335], [4.134, 10.651, 12.329], [0.1, 10.209, 11.802], [0.467, 5.274, 8.562], [4.475, 2.082, 16.703], [10.395, 7.837, 10.581], [2.01, 7.928, 13.99], [6.55, 6.152, 6.047], [4.776, 10.729, 23.645], [7.242, 9.31, 22.302], [2.226, 10.853, 23.758], [0.552, 3.914, 19.96], [9.812, 11.053, 16.045], [0.435, 9.306, 18.034], [1.724, 3.959, 18.17], [9.749, 10.88, 23.801], [9.078, 2.306, 23.448], [1.909, 10.598, 15.698], [-0.542, 9.133, 21.739], [4.451, 10.992, 16.652], [8.845, 5.644, 23.315], [0.579, 7.494, 20.002], [7.375, 9.56, 15.176], [5.778, 8.623, 18.398], [0.572, 4.044, 16.396], [-0.447, 5.727, 21.737], [2.337, 7.51, 23.686], [7.266, 5.458, 22.131], [4.472, 2.221, 19.765], [-0.159, 3.969, 23.594], [7.71, 7.336, 23.776], [5.997, 10.914, 22.075], [8.484, 0.998, 13.105], [8.572, 7.408, 16.379], [4.694, 6.004, 21.626], [9.779, 5.701, 16.384], [4.805, 2.254, 21.839], [4.318, 9.364, 19.381], [3.481, 9.192, 23.196], [1.171, 3.965, 22.069], [9.637, 9.426, 19.624], [1.994, 9.219, 21.782], [0.882, 10.916, 22.152], [8.179, 8.021, 12.205], [3.533, 2.006, 23.449], [9.632, 2.171, 19.609], [8.397, 5.549, 18.021], [8.903, 8.985, 23.353], [-0.35, 7.396, 23.657], [3.398, 7.489, 19.69], [2.071, 5.758, 21.841], [0.552, 10.944, 20.113], [5.058, 2.696, 24.456], [4.234, 5.559, 19.65], [8.539, 11.072, 19.904], [7.928, 3.916, 24.157], [6.207, 7.284, 22.258], [9.584, 5.625, 19.748], [7.316, 1.826, 22.727], [3.117, 3.774, 19.774], [3.6, 5.893, 23.35], [1.789, 7.448, 18.314], [8.405, 7.486, 19.832], [4.75, 9.046, 21.501], [2.975, 9.012, 17.695], [2.757, 3.97, 23.519], [8.298, 9.354, 17.951], [8.453, 3.935, 20.044], [0.95, 7.226, 16.322], [4.829, 7.722, 23.632], [2.011, 2.101, 21.927], [0.964, 7.42, 22.087], [6.966, 4.047, 18.483], [5.485, 2.52, 17.95], [5.289, 5.249, 24.136], [5.66, 3.892, 20.038], [1.824, 10.814, 17.656], [2.888, 5.637, 18.033], [7.317, 7.432, 18.131], [6.118, 3.763, 23.217], [-0.495, 2.208, 21.761], [0.665, 10.888, 13.801], [0.903, 4.249, 13.404], [7.241, 9.772, 13.028], [2.901, 5.005, 14.084], [6.818, 3.392, 15.125], [3.791, 9.6, 15.173], [5.968, 5.983, 18.75], [8.862, 9.393, 16.154], [5.248, 10.539, 13.502], [3.386, 6.633, 13.482], [-0.093, 6.178, 14.358], [9.718, 2.507, 16.184], [6.503, 4.574, 16.509], [2.996, 2.593, 17.212], [0.492, 2.007, 17.922], [7.081, 3.383, 13.182], [5.018, 2.704, 15.306], [3.196, 11.161, 19.191], [8.808, 4.187, 15.411], [8.614, 2.787, 17.86], [10.175, 8.878, 14.639], [5.572, 11.009, 20.13], [0.372, 5.733, 18.197]]}, "notes_on_the_results": {"known_limit": "Where our DFT code holds a lanthanide's 4f shell in the core, it uses pslibrary's PAW files with an added f projector. That projector was set by agreement with VASP, so a repeat in VASP isn't wholly independent. "}, "run_times": ["melt and quench of 2 cells with the learned potential PET-MAD, 64 runs (168 atoms): 2,110 to 5,756 s each on 4 vCPUs (AMD EPYC, Intel Xeon).", "r²SCAN relaxation in our DFT code, 128 runs (168 atoms): 141 to 1,227 s each on 16 vCPUs (AMD EPYC, Intel Xeon).", "HSE06 single point in our DFT code, 4 runs (168 atoms): 643 to 1,823 s each on 16 vCPUs (AMD EPYC, Intel Xeon)."]}